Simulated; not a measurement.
{"formula": "CuC16N8H12Br2", "space_group": "P-1", "property": "a calculation that gave no result", "of": {"calculation": "magnetocrystalline anisotropy", "settings": {"functional": "r2SCAN", "self-consistent": false}}, "method": {"name": "magnetocrystalline anisotropy, for the crystal as relaxed in r²SCAN+rVV10", "program": "dft"}, "notes": ["The remaining notes are on the crystal's structure and ground state.", "Without a U, the gap in r²SCAN+rVV10 of a compound with moments on an open d shell can be several times too narrow.", "r²SCAN+rVV10 can choose the wrong magnetic order, or give one to a crystal that really has none."], "caution": "The crystal's structure or ground state is in some doubt; see the notes after the results.", "structure": {"cell": {"a": 7.628, "b": 8.082, "c": 8.774, "alpha": 115.64, "beta": 105.42, "gamma": 101.81}, "sites": [["Cu", "1a", 0, 0, 0], ["C", "2i", 0.0987, 0.3045, 0.691], ["C", "2i", 0.221, 0.4021, 0.3604], ["C", "2i", 0.2316, 0.4781, 0.5413], ["C", "2i", 0.2551, 0.2746, 0.8018], ["C", "2i", 0.3085, 0.5257, 0.3075], ["C", "2i", 0.3227, 0.6782, 0.6762], ["C", "2i", 0.3998, 0.7238, 0.4407], ["C", "2i", 0.4049, 0.7991, 0.6208], ["N", "2i", 0.0698, 0.1527, 0.3768], ["N", "2i", 0.1182, 0.202, 0.2668], ["N", "2i", 0.1358, 0.3161, 0.5416], ["N", "2i", 0.3776, 0.2515, 0.891], ["H", "2i", 0.038, 0.8181, 0.3665], ["H", "2i", 0.0831, 0.4411, 0.7802], ["H", "2i", 0.3043, 0.469, 0.1696], ["H", "2i", 0.3303, 0.7348, 0.8156], ["H", "2i", 0.4687, 0.8247, 0.4048], ["H", "2i", 0.4786, 0.9557, 0.72], ["Br", "2i", 0.1397, 0.7831, 0.0615]], "relaxed_in": "r²SCAN+rVV10", "starting_structure": "a measured one from the Crystallography Open Database"}, "ground_state": {"method": "r²SCAN+rVV10", "program": "dft", "energy_above_hull_meV_per_atom": 325, "magnetic_order": "ferromagnetic", "kind_of_order_is_decided_in_this_method": false}, "notes_on_the_results": {"notes": ["The anisotropy is not settled, since second variation couldn't be solved, and self-consistent runs alone aren't made for an order of so low a symmetry. The finest k-mesh has 27 points, with a smearing of 0.05 eV.", "The remaining notes are on the crystal's structure and ground state.", "The magnetic order is undecided, since the lowest states are too close to rank with confidence. The spins lie 7.6 Å or more apart and hardly couple, so they would be paramagnetic at all but the lowest temperatures.", "The gap depends on the order: in r²SCAN+rVV10 and on the same k-points, another state, with opposed spins and no net moment, has a gap that is 0.09 eV wider."]}, "run_times": {"this_calculation": ["r²SCAN single point with force-theorem magnetic anisotropy, stopped by an error (39 atoms, 3×3×3 k-mesh, spin-polarised): 54 s on 16 vCPUs (AMD EPYC).", "r²SCAN single point (39 atoms, 3×3×3 k-mesh, spin-polarised): 24 s on 16 vCPUs (AMD EPYC).", "pymatgen, Ewald sums of magnetic dipoles: 1 s on 4 vCPUs (AMD EPYC).", "Together these used 21 vCPU-minutes."]}}